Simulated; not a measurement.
{"formula": "MgSn2O5", "space_group": "Cmcm", "property": "point defect", "of": {"defect": "Sn vacancy"}, "method": {"name": "HSE06 supercell at one k-point, with the atoms held where r²SCAN left them after a search in PBEsol, and corrected for its size", "program": "VASP 6.6.1, with our DFT code for the band gap and the permittivities, and pydefect 0.10.1 for the correction", "known_error": "This sort of defect wasn't checked systematically, but donors' levels deeper than 0.1 eV were 0.3 eV from measured ones on average, and anion vacancies' 0.5 eV."}, "notes": ["Charges from +4 to −4 were calculated, in a supercell of 80 atoms whose images lie 10.2 Å apart. There, at one mean-value k-point, away from Γ, VASP relaxed 82 defect structures with PBEsol, and then, with r²SCAN, the best at each charge that the defect held. A relaxation stops, often at its first step in the second functional, once it is predicted to gain under 4 meV more in the first or 8 meV in the second, and that gain is counted. One that runs out of steps may have up to 50 meV left. The size correction (after Kumagai and Oba) uses a static permittivity of 8.1 to 10.8 by axis.", "At a charge of −2 or above, the vacancy's holes can bond the anions around it in many ways. So further starting structures brought those anions together, or moved one towards the empty site. The most promising new structures, if any, were also relaxed in r²SCAN, and count where it finds them clearly lower. A still lower one isn't ruled out.", "Only the nearest neighbours are listed, so longer bonds may be left out.", "The remaining notes are on the crystal's structure and ground state.", "The gap in r²SCAN is typically 20 to 30% too narrow, by our tests."], "caution": "Some of these results are doubtful; see the notes after them.", "values": {"host_band_gap_eV": 3.6, "stable_charges": null, "transition_levels": [{"charges": "+3/+1", "above_valence_band_eV": null, "below_conduction_band_eV": null}, {"charges": "+1/0", "above_valence_band_eV": 1.37, "below_conduction_band_eV": 2.23}, {"charges": "0/-1", "above_valence_band_eV": null, "below_conduction_band_eV": null}, {"charges": "-1/-2", "above_valence_band_eV": null, "below_conduction_band_eV": null}, {"charges": "-2/-3", "above_valence_band_eV": 2.98, "below_conduction_band_eV": 0.62}]}, "structure": {"cell": {"a": 3.941, "b": 10.319, "c": 10.214}, "sites": [["Mg", "4c", 0, 0.1877, 0.25], ["Sn", "8f", 0, 0.1356, 0.5666], ["O", "4c", 0, 0.7745, 0.25], ["O", "8f", 0, 0.0516, 0.1151], ["O", "8f", 0, 0.3059, 0.0642]], "relaxed_in": "r²SCAN", "starting_structure": "a calculated one from the Materials Project"}, "ground_state": {"method": "r²SCAN", "program": "our DFT code", "energy_above_hull_meV_per_atom": 57, "magnetic_order": "none"}, "notes_on_the_results": {"notes": ["VASP then ran HSE06 on eight of the defect's structures and on the perfect cell, with the atoms held. Those are the states that were stable in r²SCAN or might become so, and the hybrid hasn't tested any other charge. The valence-band top is the perfect cell's highest level, moved by r²SCAN's step from its k-point to the true top, and the gap of 3.6 eV is HSE06's by our DFT code. These values leave out spin–orbit coupling, which hardly changes the ground state's gap.", "The study in r²SCAN has these doubts. At a charge of +3, but for the move of the valence-band top to HSE06's, holes are bound hardly more deeply than in the perfect crystal, if at all, and may lie on the host. So that charge isn't counted. With the Fermi level at the conduction-band bottom, Mg on Sn's site and a distant vacancy of Mg together cost 2.8 eV less, so there this vacancy may turn into such a pair. Whether a charge more positive than +1 is stable isn't known, since that turns on an energy that this method can't give. The hybrid ran only on its structures, so a level beside a charge of +3 isn't settled here either.", "At a charge of +2 its lowest structure was run only without spin, between two states that have spin. So a lower state there may have been missed, and the level that skips it isn't settled.", "A hybrid can put a charge's structures and spins in another order than r²SCAN does, and tends to favour bonds between anions. So any other one that r²SCAN had relaxed was to be repeated too, if by r²SCAN's differences of energy it would come within 0.2 eV of being stable in HSE06, within 0.5 eV at a charge that HSE06 hadn't yet run, or within 0.8 eV where it has more such bonds than r²SCAN's choice. That added three runs, at a charge of +3, +2 and −2. For the charge of +2, a state with one more such bond lies 0.70 eV below the first one that HSE06 ran, and takes its place. r²SCAN had put it 0.06 eV above its own choice.", "As the Fermi level rises through the gap, the defect's charge seems to go from +3 to +1, then 0, then −1, then −2, then −3. (+3/+1) isn't settled, and came out 0.43 eV above the valence-band top and 3.17 eV below the conduction-band bottom. It takes more than one electron at once, but there the charge +2 lies 0.02 eV higher, so near that a negative U isn't shown. (+1/0) lies 1.37 eV above the valence-band top and 2.23 eV below the conduction-band bottom. (−2/−3) lies 2.98 eV above the valence-band top and 0.62 eV below the conduction-band bottom.", "At a charge of −3, with one unpaired electron and 77% of the atoms' spin on one O, its 6 nearest O (at first 1.99 to 2.21 Å away) move by up to 0.5 Å outwards. At a charge of −2, its 6 nearest O (at first 1.99 to 2.21 Å away) move by up to 0.7 Å outwards, and two O have formed a bond of 1.52 Å. At a charge of −1, with one unpaired electron and 91% of the atoms' spin on two O, one O atom nearby moves 1.4 Å towards the site, and then has 1 O at 1.42 Å. At a charge of 0, one O atom nearby moves 1.9 Å, into the empty site, and then has 2 O at 1.43 to 1.51 Å. At a charge of +1, with one unpaired electron and 72% of the atoms' spin on two O, one O atom nearby moves 2.7 Å, into the empty site, and then has 2 O at 1.37 to 1.42 Å. At a charge of +3, with one unpaired electron and 62% of the atoms' spin on one O, one O atom nearby moves 1.6 Å, and then has 2 O at 1.40 to 1.59 Å, while one other O atom moves 1.4 Å towards the site, and 4 atoms have between them formed 2 O–O bonds of 1.40 Å.", "At a charge of +1, HSE06 leaves a force of 1.8 eV/Å, net of any in the perfect cell, on an atom, so that state might gain up to some tenths of an eV by relaxing.", "HSE06 often makes so wide a gap too narrow, by a few tenths of an eV or, in the widest, by over 2 eV, so levels may lie further from one edge or both than is given, and one just inside the true gap may be missed.", "Separate calculations, on this crystal or similar ones, suggest that, at a charge of −1, −2, −3 or −4, the vacancy may have a lower structure than this search found, in which an atom of another element has left its own site for the empty one. So the values that this is estimated to change most aren't given, and others may be off by some tenths of an eV. The other values and notes are for the structures that were found, which may persist behind a barrier that wasn't calculated."]}, "run_times": {"this_property": ["Our DFT code, r²SCAN single point (16 atoms, 48 k-points): 13 s on 4 vCPUs (Intel Xeon Platinum 8488C).", "Our DFT code, HSE06 single point with band energies (16 atoms, 81 k-points, bands at 3 k-points): 86 s on 16 vCPUs (AMD EPYC).", "Our DFT code, r²SCAN single point with band energies (16 atoms, 96 k-points, bands at 4 k-points): 8 s on 4 vCPUs (Intel Xeon 6975P-C).", "Our DFT code, r²SCAN DFPT Γ-point phonons, permittivity and Born charges with their ground state (16 atoms, 80 k-points, further k-points of its own for the field's response): 88 s on 4 vCPUs (Intel Xeon 6975P-C).", "pydefect, finite-size charge corrections, 89 runs: 2 to 3 s each on 4 vCPUs, summing to 3.3 min.", "Its runs, timed or not, include those on the perfect crystal, and the semilocal search for the defect's structures."]}}